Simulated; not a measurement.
{"material": "amorphous Si₀.₇Ho₀.₃O₁.₈₅ on GaN", "family": "amorphous insulators on GaN and silicon carbide", "design": {"channel": "GaN", "host": "Si", "guest": "Ho", "share": 0.3, "nitrogen": 0}, "what": "one cell of amorphous Si₀.₇Ho₀.₃O₁.₈₅", "formula": "Ho12O74Si28", "method": "Quenched from the melt with the learned potential PET-MAD, which also gave the vibrations, and relaxed with its cell in r²SCAN (our DFT code). The gap with vibrations is from one snapshot, so its difference from the gap at rest is noisy. A gap is at Γ. It passes over one filled level for every 20 anions, and up to as many empty ones that are spread over fewer than ten atoms. The optical permittivity is from r²SCAN in VASP.", "check_against_measurements": {"summary": "Barriers for holes were compared with 18 photoemission values from three groups, mostly of simple oxides on GaN. A change of insulator within one group's values was 0.63 eV off, against 1.03 eV for predicting no change, but among the metal oxides alone it was hardly better than predicting no change. Barriers for electrons failed the same check (1.6 eV off, no better than no change), and oxynitrides, the interface's own dipole and the other properties are unchecked.", "properties": {"barrier for holes": {"bar": "missed, with an error in a change of 0.63 eV, where 0.5 was allowed and predicting no change gives 1.03", "least_change_taken_as_resolved": "0.65 eV"}}, "failed": {"barrier for electrons": "an error in a change of 1.63 eV, against a bar of 0.50 and 1.60 for predicting no change"}}, "known_limit": "Against 12 measured cases on GaN and SiC, ten of this method's conduction edges were within about 0.8 eV, as often high as low. MgO's was about 3 eV too low, and that of an oxide of Al and Ti 1.5 eV too high. So a change in the barrier for electrons between insulators was no better than predicting none. Where our DFT code holds a lanthanide's 4f shell in the core, it uses pslibrary's PAW files with an added f projector. That projector was set by agreement with VASP, so a repeat in VASP isn't wholly independent.", "caveats": ["The learned potential treated Ho as Y. DFT has Ho with its 4f shell in the core, so the edges leave out any 4f levels.", "By our own rule, a cell is partly crystallised if its cations' strongest Bragg peak is over half a perfect crystal's. Glassy ones have 0.15 to 0.4 of it, and some lie between.", "The hybrid's gaps of these glasses can miss those of real films by about 2 eV either way. Silica's is 9.9 eV against a measured 8.9 (Afanas'ev and Stesmans, 2000), and MgO's barriers on GaN are 2.3 eV for holes and 0.1 for electrons, against a measured 1.2 and 2.8 (Supardan and colleagues, 2019)."], "quench_ps": 13.8, "partly_crystallised": false, "density_g_cm3": 4.035, "optical_permittivity_zz": 2.575, "gap_ev": {"r2scan": 5.28, "hse06": 6.371, "dielectric_dependent_pbe0": 8.501, "dielectric_dependent_pbe0_with_vibrations": 8.224}, "cations": {"Ho": {"anions_around": 6.833, "median_bond_angstrom": 2.316}, "Si": {"anions_around": 4.036, "median_bond_angstrom": 1.628}}, "largest_force_left_ev_angstrom": 0.038, "structure_from_learned_potential": {"lattice_angstrom": [[11.827, 0.0, 0.0], [0.0, 11.827, 0.0], [0.0, 0.0, 11.827]], "sites_fractional": [["O", 0.8208, 0.9382, 0.4734], ["Ho", 0.1195, 0.996, 0.023], ["O", 0.1724, 0.6891, 0.2956], ["O", 0.627, 0.0337, 0.4136], ["Si", 0.1015, 0.2747, 0.9874], ["O", 0.2263, 0.7194, 0.9001], ["Si", 0.311, 0.8843, 0.4293], ["O", 0.5338, 0.5448, 0.1178], ["Si", 0.9946, 0.5075, 0.4163], ["O", 0.9297, 0.7412, 0.795], ["O", 0.0916, 0.5917, 0.4689], ["Si", 0.6182, 0.4461, 0.3518], ["O", 0.9421, 0.9336, 0.6759], ["Si", 0.2574, 0.7607, 0.2169], ["O", 0.6335, 0.8967, 0.5838], ["O", 0.2471, 0.9849, 0.4937], ["Si", 0.7482, 0.5848, 0.9232], ["Si", 0.4694, 0.2881, 0.825], ["O", 0.3782, 0.3402, 0.916], ["Si", 0.7388, 0.8351, 0.5178], ["O", 0.9633, 0.1678, 0.6427], ["O", 0.9817, 0.0848, 0.1531], ["O", 0.8106, 0.9625, 0.0815], ["O", 0.5669, 0.7393, 0.2251], ["O", 0.2586, 0.3689, 0.3815], ["Si", 0.3363, 0.0548, 0.8438], ["O", 0.0186, 0.6798, 0.9814], ["O", 0.7949, 0.0667, 0.2792], ["Si", 0.9807, 0.6264, 0.8555], ["O", 0.3273, 0.124, 0.9657], ["O", 0.2535, 0.9374, 0.8901], ["Si", 0.6938, 0.6602, 0.6892], ["O", 0.8031, 0.1585, 0.4838], ["O", 0.7111, 0.683, 0.8268], ["O", 0.8276, 0.3433, 0.6174], ["O", 0.3834, 0.4711, 0.5373], ["O", 0.3524, 0.7917, 0.7356], ["Ho", 0.5215, 0.8023, 0.8414], ["Si", 0.2431, 0.8227, 0.8102], ["O", 0.6726, 0.9152, 0.8491], ["O", 0.4235, 0.2599, 0.4846], ["Si", 0.837, 0.2003, 0.6098], ["Si", 0.1447, 0.2922, 0.4111], ["O", 0.9497, 0.5346, 0.2913], ["Ho", 0.8014, 0.5392, 0.1929], ["Ho", 0.8085, 0.8458, 0.9505], ["Si", 0.7794, 0.4546, 0.5519], ["O", 0.4461, 0.8993, 0.456], ["O", 0.497, 0.6711, 0.4386], ["O", 0.2411, 0.0891, 0.7434], ["O", 0.1137, 0.3524, 0.8747], ["Ho", 0.5891, 0.3795, 0.0762], ["O", 0.9956, 0.3091, 0.0661], ["O", 0.8543, 0.2801, 0.895], ["Si", 0.1537, 0.6848, 0.0148], ["Ho", 0.1115, 0.2255, 0.736], ["O", 0.501, 0.0595, 0.6025], ["O", 0.3625, 0.6902, 0.1693], ["O", 0.4503, 0.9758, 0.8344], ["Ho", 0.3318, 0.1421, 0.5828], ["Ho", 0.3994, 0.6679, 0.5909], ["O", 0.6655, 0.5775, 0.332], ["Si", 0.3666, 0.4252, 0.6672], ["Si", 0.0801, 0.0959, 0.2579], ["O", 0.4466, 0.2655, 0.108], ["O", 0.4875, 0.3759, 0.7202], ["O", 0.218, 0.289, 0.0613], ["O", 0.9856, 0.9156, 0.9027], ["O", 0.0217, 0.0383, 0.3641], ["O", 0.5614, 0.6875, 0.6814], ["O", 0.7997, 0.1905, 0.0934], ["O", 0.3438, 0.5447, 0.7297], ["Si", 0.1364, 0.7137, 0.4263], ["Ho", 0.0467, 0.9787, 0.5265], ["O", 0.2693, 0.3343, 0.6902], ["O", 0.0896, 0.1513, 0.9282], ["O", 0.7715, 0.6586, 0.0358], ["O", 0.0538, 0.813, 0.4556], ["O", 0.88, 0.522, 0.4955], ["Si", 0.386, 0.3759, 0.4306], ["O", 0.8705, 0.5423, 0.8708], ["Ho", 0.7329, 0.3526, 0.7942], ["Ho", 0.6026, 0.066, 0.7688], ["O", 0.1805, 0.0408, 0.1855], ["Si", 0.4933, 0.6751, 0.1243], ["O", 0.6781, 0.3879, 0.2462], ["Si", 0.3437, 0.2488, 0.0254], ["O", 0.1769, 0.7911, 0.1038], ["O", 0.0809, 0.5675, 0.7923], ["O", 0.1289, 0.8373, 0.7358], ["O", 0.7953, 0.4081, 0.0683], ["Si", 0.8636, 0.2959, 0.0293], ["O", 0.7367, 0.1743, 0.6997], ["O", 0.4274, 0.1688, 0.7753], ["Si", 0.7643, 0.0508, 0.4086], ["O", 0.6747, 0.4144, 0.474], ["O", 0.6934, 0.7805, 0.4014], ["O", 0.5913, 0.2605, 0.8814], ["O", 0.1989, 0.5617, 0.0391], ["Si", 0.5947, 0.698, 0.3522], ["O", 0.0417, 0.3807, 0.437], ["O", 0.1128, 0.2247, 0.2964], ["Ho", 0.2277, 0.4964, 0.8715], ["O", 0.483, 0.4293, 0.3488], ["O", 0.7739, 0.7367, 0.6071], ["Si", 0.5475, 0.9756, 0.5086], ["O", 0.5082, 0.7396, 0.0054], ["O", 0.1642, 0.2111, 0.5214], ["O", 0.2649, 0.7578, 0.4825], ["Si", 0.8433, 0.0729, 0.1515], ["O", 0.6588, 0.4836, 0.9116], ["O", 0.7267, 0.5268, 0.6607], ["Si", 0.9973, 0.8638, 0.7742], ["O", 0.2975, 0.8679, 0.2936]]}, "structure_after_r2scan": {"lattice_angstrom": [[11.636, -0.229, -0.094], [-0.229, 11.892, -0.195], [-0.094, -0.195, 11.754]], "sites_fractional": [["O", 0.8269, 0.9485, 0.474], ["Ho", 0.1252, 0.0006, 0.0157], ["O", 0.1663, 0.6917, 0.2898], ["O", 0.6289, 0.0338, 0.4125], ["Si", 0.1023, 0.2757, 0.9925], ["O", 0.2242, 0.7171, 0.8957], ["Si", 0.314, 0.8834, 0.4324], ["O", 0.5241, 0.5458, 0.115], ["Si", 0.9966, 0.5008, 0.4193], ["O", 0.9278, 0.7315, 0.783], ["O", 0.1013, 0.5871, 0.4665], ["Si", 0.6185, 0.4499, 0.3497], ["O", 0.9438, 0.9288, 0.6715], ["Si", 0.255, 0.764, 0.214], ["O", 0.6419, 0.9156, 0.5931], ["O", 0.2503, 0.9828, 0.498], ["Si", 0.7396, 0.588, 0.9224], ["Si", 0.4744, 0.286, 0.8299], ["O", 0.3854, 0.3364, 0.924], ["Si", 0.7426, 0.8476, 0.5252], ["O", 0.9594, 0.1767, 0.6498], ["O", 0.9833, 0.0785, 0.1473], ["O", 0.8001, 0.9604, 0.079], ["O", 0.569, 0.7391, 0.227], ["O", 0.2562, 0.3669, 0.3881], ["Si", 0.3372, 0.0531, 0.8417], ["O", 0.0126, 0.6788, 0.9734], ["O", 0.7988, 0.0704, 0.2779], ["Si", 0.9745, 0.6206, 0.8467], ["O", 0.3222, 0.1213, 0.9664], ["O", 0.2533, 0.9338, 0.8859], ["Si", 0.6925, 0.6685, 0.6881], ["O", 0.8058, 0.1685, 0.4815], ["O", 0.7069, 0.687, 0.8296], ["O", 0.8253, 0.3525, 0.6232], ["O", 0.3923, 0.4675, 0.5439], ["O", 0.3519, 0.7879, 0.7318], ["Ho", 0.5195, 0.8049, 0.8422], ["Si", 0.2418, 0.8175, 0.8055], ["O", 0.6747, 0.9156, 0.8468], ["O", 0.4237, 0.2583, 0.4846], ["Si", 0.8346, 0.2104, 0.6116], ["Si", 0.1406, 0.2879, 0.4159], ["O", 0.9484, 0.5236, 0.294], ["Ho", 0.8031, 0.5398, 0.1913], ["Ho", 0.8073, 0.8441, 0.9475], ["Si", 0.78, 0.4601, 0.5549], ["O", 0.4512, 0.8946, 0.461], ["O", 0.4923, 0.6667, 0.4357], ["O", 0.2377, 0.084, 0.7427], ["O", 0.1189, 0.3504, 0.8803], ["Ho", 0.5834, 0.3838, 0.072], ["O", 0.9973, 0.312, 0.0715], ["O", 0.8583, 0.2773, 0.8942], ["Si", 0.1493, 0.6862, 0.0101], ["Ho", 0.1134, 0.2205, 0.7424], ["O", 0.501, 0.0663, 0.6024], ["O", 0.3598, 0.6958, 0.1652], ["O", 0.4523, 0.9767, 0.8345], ["Ho", 0.3314, 0.1438, 0.5852], ["Ho", 0.3962, 0.6628, 0.5879], ["O", 0.6685, 0.5821, 0.3346], ["Si", 0.3748, 0.4237, 0.6738], ["Si", 0.0827, 0.0899, 0.2544], ["O", 0.4511, 0.2612, 0.1151], ["O", 0.4943, 0.3728, 0.7266], ["O", 0.2208, 0.2868, 0.0688], ["O", 0.9862, 0.9084, 0.8982], ["O", 0.0285, 0.0236, 0.3566], ["O", 0.5593, 0.6968, 0.6779], ["O", 0.8013, 0.1875, 0.0918], ["O", 0.3524, 0.5438, 0.736], ["Si", 0.1357, 0.7112, 0.4235], ["Ho", 0.0485, 0.9725, 0.5212], ["O", 0.2735, 0.3318, 0.6945], ["O", 0.0859, 0.1521, 0.9293], ["O", 0.7725, 0.6584, 0.038], ["O", 0.0498, 0.8049, 0.4568], ["O", 0.8869, 0.525, 0.5027], ["Si", 0.3878, 0.3728, 0.4332], ["O", 0.858, 0.5385, 0.8636], ["Ho", 0.7385, 0.3583, 0.8012], ["Ho", 0.6078, 0.0635, 0.7683], ["O", 0.1866, 0.0434, 0.1812], ["Si", 0.4917, 0.6763, 0.1222], ["O", 0.6763, 0.3961, 0.2397], ["Si", 0.3456, 0.246, 0.0306], ["O", 0.1743, 0.794, 0.1006], ["O", 0.0739, 0.5566, 0.7874], ["O", 0.127, 0.8274, 0.7286], ["O", 0.7933, 0.4057, 0.064], ["Si", 0.8634, 0.2944, 0.03], ["O", 0.7314, 0.183, 0.6981], ["O", 0.4275, 0.166, 0.7782], ["Si", 0.7681, 0.0559, 0.4072], ["O", 0.6773, 0.4156, 0.4696], ["O", 0.6889, 0.7886, 0.4103], ["O", 0.5976, 0.2616, 0.8879], ["O", 0.1911, 0.5646, 0.0345], ["Si", 0.5941, 0.6986, 0.3542], ["O", 0.0383, 0.3752, 0.443], ["O", 0.106, 0.2201, 0.2983], ["Ho", 0.2252, 0.4997, 0.8679], ["O", 0.4814, 0.4274, 0.3479], ["O", 0.7739, 0.7492, 0.6116], ["Si", 0.5511, 0.9813, 0.5114], ["O", 0.5113, 0.7383, 0.0037], ["O", 0.1616, 0.2058, 0.5224], ["O", 0.2658, 0.758, 0.4812], ["Si", 0.8421, 0.0718, 0.148], ["O", 0.6473, 0.4857, 0.9111], ["O", 0.7227, 0.5372, 0.6572], ["Si", 0.9957, 0.8559, 0.7672], ["O", 0.2975, 0.8711, 0.2954]]}, "run_times": ["r²SCAN and HSE06 on the channel's crystal in our DFT code (4 atoms): 11 s on 16 vCPUs (Intel Xeon).", "melt, quench and vibrations of the glass with PET-MAD, 6 runs (114 atoms): 1,840 to 2,635 s each on 4 vCPUs (AMD EPYC).", "r²SCAN relaxation of the glass in our DFT code, 6 runs (114 atoms): 258 to 457 s each on 16 vCPUs (Intel Xeon).", "levels of the glass in our DFT code, once with HSE06 and twice with dielectric-dependent PBE0, 6 runs (114 atoms): 359 to 662 s each on 16 vCPUs (Intel Xeon).", "melt and quench of the insulator on the channel with PET-MAD, 10 runs (291 atoms): 705 to 2,566 s each on 16 vCPUs (AMD EPYC, Intel Xeon).", "r²SCAN relaxation of the stack in our DFT code, 10 runs (381 atoms): 443 to 1,013 s each on 16 vCPUs (Intel Xeon)."]}